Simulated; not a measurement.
{"formula": "La4CBi2", "space_group": "P2_1/m", "property": "Bader charges", "method": {"name": "r²SCAN+rVV10, with Bader's analysis of the density", "program": "our DFT code", "known_error": "In our tests on over 100 crystals, our DFT code's and VASP's mean charges of an element differed by 0.01 e in the median, and by about 0.3 e at most, in perchlorates, where our DFT code's match a calculation with all the electrons."}, "notes": ["Sites are numbered by element in the order of the structure's list, and are given only where an element's atoms differ by 0.05 e or more.", "A Bader charge is not an oxidation state: in a salt it's usually smaller, and in an alloy it also counts how the atoms share the space.", "Our own script averages the atoms' charges, and gives any maximum of the density on a bond between two like atoms of a non-metal or metalloid to those atoms.", "Electrons between the atoms, as in an electride, count as an atom's unless the density has a maximum there.", "The values leave out spin–orbit coupling."], "caution": "The crystal's structure or ground state is in some doubt; see the notes after the results.", "structure": {"cell": {"a": 7.501, "b": 6.848, "c": 9.34, "beta": 108.3}, "sites": [["La", "2e", 0.0911, 0.25, 0.3673], ["La", "2e", 0.1105, 0.25, 0.9347], ["La", "4f", 0.4939, 0.5068, 0.2628], ["C", "2e", 0.2752, 0.25, 0.1969], ["Bi", "2e", 0.7313, 0.25, 0.0576], ["Bi", "2e", 0.7831, 0.25, 0.5689]], "relaxed_in": "r²SCAN+rVV10", "starting_structure": "a calculated one from the Alexandria database"}, "values": {"mean_charges_e": {"La": 1.31, "C": -1.83, "Bi": -1.7}, "charges_of_unlike_sites_e": {"La1": 1.43, "La2": 1.44, "La3": 1.18, "Bi1": -1.65, "Bi2": -1.75}, "mean_basin_volumes_Å3": {"La": 28.0, "C": 19.4, "Bi": 48.1}}, "ground_state": {"method": "r²SCAN+rVV10", "program": "our DFT code", "energy_above_hull_meV_per_atom": 62, "magnetic_order": "ferromagnetic", "kind_of_order_is_decided_in_this_method": false}, "notes_on_the_results": {"notes": ["The remaining notes are on the crystal's structure and ground state.", "The magnetic order is undecided, since the lowest states are too close to rank with confidence. DFT often gives a metal weak moments that the real one lacks, so this one's may not be real."]}, "run_times": {"this_property": ["Our DFT code, r²SCAN+rVV10 single point with Bader charges, 2 runs (14 atoms, 200 k-points, spin-polarised): 1.7 to 9.3 min each on 16 vCPUs (Intel Xeon)."]}}